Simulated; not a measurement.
{"formula": "K2CO3", "space_group": "P6_3/mmc", "property": "effective masses", "method": {"name": "r²SCAN without spin–orbit coupling or phonons, as the bare bands' conductivity masses, averaged over each edge's carriers at 300 K", "program": "The DFT code and BoltzTraP2 26.3.1", "known_error": "We have no test on bands as narrow as its holes', whose masses depend strongly on the functional, and whose real carriers often hop as small polarons, while in our tests the electrons' masses of 12 semiconductors were 8% off HSE06's."}, "notes": ["A carrier's mass is the harmonic mean over directions.", "The distance to the next band is the least at one k-point, among the states within 0.1 eV of the edge.", "The remaining notes are on the crystal's structure and ground state.", "A real form can lie above another if it is made at high pressure or temperature. DFT can also misrank two forms, as r²SCAN puts rutile above anatase, and hcp Co above bcc.", "The gap in r²SCAN is typically 20 to 30% too narrow, by our tests."], "values": {"electron_mass_mₑ": 0.61, "electron_masses_by_direction_mₑ": {"in the ab plane": 0.69, "along c": 0.49}, "electron_density_of_states_mass_mₑ": 0.61, "effective_density_of_conduction_states_at_300_K_per_cm3": 1.2e+19, "conduction_bottom_at": "Γ", "distance_to_the_next_conduction_band_eV": 1.68, "hole_mass_mₑ": 3.7, "hole_masses_by_direction_mₑ": {"in the ab plane": 2.6, "along c": 27}, "hole_density_of_states_mass_mₑ": 5.1, "effective_density_of_valence_states_at_300_K_per_cm3": 2.9e+20, "valence_top_at": "Γ", "distance_to_the_next_valence_band_eV": 0.0}, "structure": {"cell": {"a": 5.741, "c": 6.829}, "sites": [["K", "2a", 0, 0, 0], ["K", "2c", "1/3", "2/3", 0.25], ["C", "2d", "1/3", "2/3", 0.75], ["O", "6h", 0.7965, 0.593, 0.25]], "relaxed_in": "r²SCAN", "starting_structure": "a calculated one from the Materials Project"}, "ground_state": {"method": "r²SCAN", "program": "dft", "energy_above_hull_meV_per_atom": 15, "magnetic_order": "none"}, "notes_on_the_results": {"notes": ["The remaining notes are on the crystal's structure and ground state.", "The crystal lies 15 meV per atom above another structure of this formula, a measured one (COD 9009644) in space group P2_1/c."]}, "run_times": {"this_property": ["r²SCAN single point with band energies, 3 runs (12 atoms, 4×4×4 k-mesh): from 10 s (bands at 32 k-points) to 15 s (bands at 67 k-points) on 4 vCPUs (AMD EPYC), summing to 36 s.", "r²SCAN single point with band energies, 2 runs (12 atoms, 4×4×4 k-mesh, bands at 320 k-points): 9 s each on 16 vCPUs (AMD EPYC).", "BoltzTraP2, band interpolation and Boltzmann transport (12 atoms, 3 bands, 109 irreducible k-points): 4 s on 4 vCPUs (Intel Xeon).", "Together these used 7.5 vCPU-minutes."]}}